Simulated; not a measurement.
{"formula": "BaMgGeS4", "space_group": "P2_1/m", "property": "Bader charges", "method": {"name": "r²SCAN+rVV10, with Bader's analysis of the density", "program": "our DFT code", "known_error": "In our tests on over 100 crystals, our DFT code's and VASP's mean charges of an element differed by 0.01 e in the median, and by about 0.3 e at most, in perchlorates, where our DFT code's match a calculation with all the electrons."}, "notes": ["Sites are numbered by element in the order of the structure's list, and are given only where an element's atoms differ by 0.05 e or more.", "A Bader charge is not an oxidation state: in a salt it's usually smaller, and in an alloy it also counts how the atoms share the space.", "Our own script averages the atoms' charges, and gives any maximum of the density on a bond between two like atoms of a non-metal or metalloid to those atoms.", "The remaining notes are on the crystal's structure and ground state.", "The gap in r²SCAN+rVV10 is typically 20 to 30% too narrow, by our tests."], "caution": "The crystal's structure or ground state is in some doubt; see the notes after the results.", "structure": {"cell": {"a": 6.119, "b": 6.819, "c": 8.376, "beta": 105.5}, "sites": [["Ba", "2e", 0.2375, 0.25, 0.0604], ["Mg", "2e", 0.1613, 0.25, 0.5135], ["Ge", "2e", 0.7696, 0.25, 0.6802], ["S", "2e", 0.5223, 0.25, 0.4395], ["S", "2e", 0.6609, 0.25, 0.9086], ["S", "4f", 0.0261, 0.0074, 0.7102]], "relaxed_in": "r²SCAN+rVV10", "starting_structure": "a calculated one from the Alexandria database"}, "values": {"mean_charges_e": {"Ba": 1.54, "Mg": 1.7, "Ge": 1.41, "S": -1.16}, "charges_of_unlike_sites_e": {"S1": -1.12, "S2": -1.09, "S3": -1.21}, "mean_basin_volumes_Å3": {"Ba": 26.8, "Mg": 6.3, "Ge": 12.2, "S": 30.8}}, "ground_state": {"method": "r²SCAN+rVV10", "program": "our DFT code", "energy_above_hull_meV_per_atom": 84, "magnetic_order": "none"}, "notes_on_the_results": {"notes": ["The remaining notes are on the crystal's structure and ground state.", "Another structure of this formula, one built by analogy with a form of BaCdGeS₄, in space group Fdd2, lies 74 meV per atom below the crystal."]}, "run_times": {"this_property": ["Our DFT code, r²SCAN+rVV10 single point with Bader charges (14 atoms, 120 k-points): 13 s on 16 vCPUs (AMD EPYC)."]}}